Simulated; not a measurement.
{"material": "A free film of antipolar orthorhombic (Pbca) Hf0.5Zr0.5O2 with (001) faces, 6 layers of cations thick, at its crystal's own lattice, bare, doped with 1 × (2 Y for Hf and 1 O vacancy) in the cell", "series": ["A free film of Hf0.5Zr0.5O2, 6 layers of cations thick, with 4 in each, at its crystal's own lattice, doped with 1 × (2 Y for Hf and 1 O vacancy) in the cell. What changes is the phase and its face.", "A free film of a compound in the phase antipolar orthorhombic (Pbca) with (001) faces, 6 layers of cations thick, at its crystal's own lattice, bare, doped with 1 × (2 Y for the host's cation and 1 O vacancy) in the cell. What changes is the compound.", "A free film of antipolar orthorhombic (Pbca) Hf0.5Zr0.5O2 with (001) faces, 6 layers of cations thick, at its crystal's own lattice, bare, doped with 1 × (a dopant's neutral group) in the cell. What changes is the dopant."], "method": "Plane-wave PAW DFT in VASP 6.6.1, with static nuclei and a 600 eV cutoff, on a neutral periodic film of Zr12Hf10Y2O47 with 14 Å of vacuum and a dipole correction. It was cut from the crystal's r²SCAN+rVV10 structure (indexed on a cell of 10.024, 5.238 and 5.063 Å at 90.0°, 90.0° and 90.0°), with a face of 5.238 × 10.024 Å at 90.0°. Hf and Zr fill alternate planes, which cross the film. Energies are on a 2×1 k-mesh that is shifted off Γ. Levels are on a 2×2 one with Γ, which can miss a band's edge, and so are HSE06's energies, as differences from r²SCAN+rVV10's. One-shot HSE06 is HSE06's energy and levels on r²SCAN+rVV10's orbitals, without self-consistency. There is no vibrational energy, substrate or electrode. The cell has 24 cation sites, 4 in each layer, so the dopants aren't dilute. At each depth the learned potential PET-MAD, with an electrostatic term of ours, searched their sites and surroundings, from the undoped film's r²SCAN+rVV10 structure. Both faces are grooved, as each outer plane has only half of its cations, in ridges. The layers here are equal groups of cations in order of height, so the top one is the ridge and half of the plane under it, and the second has the rest of that plane and half of the next. The middle has that one's other half, so a dopant there can lie as near a face as one in the second layer. Depths count from halfway up the ridge. The dopants stay in the named layers of cations, or for an anion beside them, and anything that only balances their charge may lie about a layer further. The middle is only 2 layers under a face's, so it isn't the bulk. It is both central layers, which dopants may share, so the sign of the vacuum's step there can depend on which the search took. A dopant may also take a Zr's place, and that Zr then takes a nearby Hf's in its layer. r²SCAN+rVV10 relaxed the lowest few, with every atom free and steps from PET-MAD, and the other functionals' values are single points on the lowest that keeps the phase, or failing that the lowest. For the solution energy the undoped film takes up 2 cations of bixbyite Y2O3 and gives off 2 cations of monoclinic HfO2. By our own mark, a doped film keeps its phase if the bonds of the half of its cations that lie furthest from the dopants are, as vectors, within 0.16 Å of the undoped film's on average.", "known_errors": ["r²SCAN+rVV10's segregation energies, against 4 estimated from annealed surfaces (Y in ZrO2 and Al2O3, Ca in MgO and Mg in Al2O3): 143% off on average (our mark is 50%), and 3 are too large in size; 4 of 4 have the right sign. This missed our marks. Their trends across dopants, and the solution energies, are unchecked.", "The crystals' ionisation energies in HSE06, one-shot or self-consistent, against 9 from photoemission on oxides and GaN: 7% off on average (our mark is 10%), and 3 are too large in size; the changes between them are 71% off (mark 50%), and 24 of 27 go the right way. This missed our marks.", "A search with twice the effort, from another seed, found a lower form, by over 0.05 eV a cell, in 3 of 35 of the dopants' depths that keep their phase. The largest gain was 1.05 eV a cell, or 70% of their mean solution energy.", "In PBEsol, Quantum ESPRESSO's energies for each area differ from VASP's by 1.1% on average, in 82 of our bare films.", "On average over the 306 of our bare Hf0.5Zr0.5O2 films that had both, one-shot HSE06 differs from self-consistent HSE06 by 0.2% in the energy for each area, +0.05 eV (+0.6%) in the ionisation energy and +0.13 eV (+2.4%) in the gap.", "A dopant's own empty level may be further off. One-shot gaps are wider than self-consistent ones by 10% in TiO2, 32% in CeO2, and within 5% of them in our other compounds that had both.", "A doped film often has several nearly tied forms, and which is lowest can change the vacuum's step by 1 eV, or as much as its whole size."], "doubts": ["Some of these results are doubtful; see the notes after them."], "thickness_at_the_crystal's_density_nm": 1.52, "segregation_energy_eV_per_Y": {"about": "The film's energy with the dopants there, over that with them in its middle.", "in the top layer": {"r²SCAN+rVV10": -0.58, "r²SCAN": -0.515, "PBEsol": -0.488, "LDA": -0.521, "one-shot HSE06": -0.469, "methods_agree_on_the_sign": "yes"}, "in the second layer": {"r²SCAN+rVV10": -0.324, "r²SCAN": -0.328, "PBEsol": -0.306, "LDA": -0.266, "one-shot HSE06": -0.358, "methods_agree_on_the_sign": "yes"}}, "about_the_edges": "Against the vacuum beside each face. The film's own edges are its last filled and first empty levels, wherever in the film they lie.", "the_undoped_film's_own_edges_eV": {"r²SCAN+rVV10": {"top": {"ionisation_energy": 7.1, "electron_affinity": 3.23}, "bottom": {"ionisation_energy": 7.1, "electron_affinity": 3.23}, "gap": 3.87}, "one-shot HSE06": {"top": {"ionisation_energy": 7.85, "electron_affinity": 2.8}, "bottom": {"ionisation_energy": 7.85, "electron_affinity": 2.8}, "gap": 5.05}}, "about_the_sites": "Coordinations are Hoppe's effective ones, with their weighted bond lengths, and charges are Bader's. A vacancy's place is the undoped film's O site that is left over when the others are paired with the doped film's anions. Those often move so that two or more sites share the vacancy, and another of them, a few Å away, could then as well have been given.", "with_the_dopants": {"in the top layer": {"search": "PET-MAD relaxed 799 starts, of which 0 left the phase, and r²SCAN+rVV10 relaxed 3. Of PET-MAD's starts, 3 came from the forms that like dopants or hosts take. The others ended +0.05 and +0.06 eV from this one.", "r²SCAN+rVV10_change_in_the_bonds_far_from_them_A": 0.01, "that_change_in_each_layer_from_the_top_A": [0.47, 0.13, 0.04, 0.02, 0.01, 0.0], "solution_energy_eV_per_Y": {"r²SCAN+rVV10": -0.273, "r²SCAN": -0.218, "PBEsol": -0.255, "LDA": -0.367, "one-shot HSE06": -0.231, "methods_agree_on_the_sign": "yes"}, "change_from_the_undoped_film_in_the_top's_vacuum_over_the_bottom's_eV": {"r²SCAN+rVV10": -1.72, "r²SCAN": -1.72, "PBEsol": -1.61, "LDA": -1.61}, "the_film's_own_edges_eV": {"r²SCAN+rVV10": {"top": {"ionisation_energy": 5.37, "electron_affinity": 1.76}, "bottom": {"ionisation_energy": 7.1, "electron_affinity": 3.49}, "gap": 3.61}, "one-shot HSE06": {"top": {"ionisation_energy": 6.13, "electron_affinity": 1.57}, "bottom": {"ionisation_energy": 7.85, "electron_affinity": 3.3}, "gap": 4.55}}, "r²SCAN+rVV10_sites": [{"what": "Y", "depth_under_the_top_layer_A": 0.97, "coordination": 5.9, "bond_A": 2.233, "bader_charge_e": 2.23}, {"what": "Y", "depth_under_the_top_layer_A": -1.2, "distances_to_those_before_A": [5.98], "coordination": 4.8, "bond_A": 2.207, "bader_charge_e": 2.18}, {"what": "O vacancy", "depth_under_the_top_layer_A": -2.05, "distances_to_those_before_A": [5.22, 2.2]}]}, "in the second layer": {"search": "PET-MAD relaxed 855 starts, of which 3 left the phase, and r²SCAN+rVV10 relaxed 5. Of PET-MAD's starts, 4 came from the forms that like dopants or hosts take. The others ended +0.07, +0.08, +0.12 and +0.16 eV from this one.", "r²SCAN+rVV10_change_in_the_bonds_far_from_them_A": 0.04, "that_change_in_each_layer_from_the_top_A": [0.57, 0.46, 0.17, 0.04, 0.02, 0.01], "solution_energy_eV_per_Y": {"r²SCAN+rVV10": -0.018, "r²SCAN": -0.031, "PBEsol": -0.073, "LDA": -0.112, "one-shot HSE06": -0.119, "methods_agree_on_the_sign": "too close to tell"}, "change_from_the_undoped_film_in_the_top's_vacuum_over_the_bottom's_eV": {"r²SCAN+rVV10": -0.5, "r²SCAN": -0.5, "PBEsol": -0.45, "LDA": -0.45}, "the_film's_own_edges_eV": {"r²SCAN+rVV10": {"top": {"ionisation_energy": 6.6, "electron_affinity": 2.95}, "bottom": {"ionisation_energy": 7.1, "electron_affinity": 3.46}, "gap": 3.65}, "one-shot HSE06": {"top": {"ionisation_energy": 7.35, "electron_affinity": 2.5}, "bottom": {"ionisation_energy": 7.86, "electron_affinity": 3.01}, "gap": 4.85}}, "r²SCAN+rVV10_sites": [{"what": "Y", "depth_under_the_top_layer_A": 3.62, "coordination": 6.5, "bond_A": 2.277, "bader_charge_e": 2.24}, {"what": "Y", "depth_under_the_top_layer_A": 1.69, "distances_to_those_before_A": [3.41], "coordination": 5.8, "bond_A": 2.2, "bader_charge_e": 2.2}, {"what": "O vacancy", "depth_under_the_top_layer_A": -0.08, "distances_to_those_before_A": [4.07, 2.59]}]}, "in the middle": {"search": "PET-MAD relaxed 1008 starts, of which 31 left the phase, and r²SCAN+rVV10 relaxed 3. Of PET-MAD's starts, 5 came from the forms that like dopants or hosts take. The others ended +0.16 and +0.35 eV from this one.", "r²SCAN+rVV10_change_in_the_bonds_far_from_them_A": 0.16, "that_change_in_each_layer_from_the_top_A": [0.03, 0.1, 0.22, 0.36, 0.32, 0.35], "solution_energy_eV_per_Y": {"r²SCAN+rVV10": 0.307, "r²SCAN": 0.296, "PBEsol": 0.233, "LDA": 0.154, "one-shot HSE06": 0.239, "methods_agree_on_the_sign": "yes"}, "change_from_the_undoped_film_in_the_top's_vacuum_over_the_bottom's_eV": {"r²SCAN+rVV10": 1.12, "r²SCAN": 1.13, "PBEsol": 1.03, "LDA": 1.04}, "the_film's_own_edges_eV": {"r²SCAN+rVV10": {"top": {"ionisation_energy": 7.09, "electron_affinity": 3.49}, "bottom": {"ionisation_energy": 5.96, "electron_affinity": 2.36}, "gap": 3.6}, "one-shot HSE06": {"top": {"ionisation_energy": 7.84, "electron_affinity": 3.05}, "bottom": {"ionisation_energy": 6.71, "electron_affinity": 1.92}, "gap": 4.79}}, "r²SCAN+rVV10_sites": [{"what": "Y", "depth_under_the_top_layer_A": 8.98, "coordination": 6.5, "bond_A": 2.271, "bader_charge_e": 2.25}, {"what": "Y", "depth_under_the_top_layer_A": 5.95, "distances_to_those_before_A": [4.05], "coordination": 7.2, "bond_A": 2.295, "bader_charge_e": 2.24}, {"what": "O vacancy", "depth_under_the_top_layer_A": 9.32, "distances_to_those_before_A": [2.15, 4.26]}]}}, "r²SCAN+rVV10_structure_with_the_dopants_in_the_top_layer": {"cell_A": [[5.238, 0.0, 0.0], [0.0, 10.024, 0.0], [0.0, 0.0, 30.7]], "fractional_positions": {"O": "0.6768 0.7372 0.7713; 0.2448 0.9845 0.7080; 0.7529 0.9898 0.7048; 0.7200 0.4783 0.7025; 0.2174 0.4718 0.7004; 0.2443 0.7304 0.6939; 0.7385 0.7389 0.6830; 0.1108 0.2040 0.6420; 0.6229 0.3021 0.6383; 0.2824 0.9722 0.6201; 0.7694 0.0143 0.6199; 0.7802 0.5288 0.6183; 0.2519 0.4745 0.6165; 0.3879 0.7077 0.6032; 0.8994 0.7874 0.5976; 0.9010 0.2873 0.5585; 0.3916 0.2050 0.5578; 0.2593 0.9746 0.5374; 0.7807 0.0219 0.5369; 0.7637 0.5220 0.5362; 0.2847 0.4774 0.5353; 0.1530 0.7089 0.5155; 0.6471 0.7859 0.5154; 0.6431 0.2872 0.4771; 0.1487 0.2061 0.4749; 0.2836 0.9743 0.4547; 0.7843 0.5212 0.4543; 0.7605 0.0214 0.4539; 0.2609 0.4760 0.4535; 0.3944 0.7063 0.4323; 0.8958 0.7870 0.4321; 0.9003 0.2900 0.3943; 0.3992 0.2014 0.3923; 0.7557 0.5230 0.3728; 0.2557 0.9722 0.3725; 0.2822 0.4749 0.3715; 0.7825 0.0205 0.3712; 0.1319 0.7046 0.3483; 0.6298 0.7880 0.3472; 0.2126 0.2421 0.3093; 0.7126 0.2512 0.3092; 0.7269 0.5124 0.2899; 0.2255 0.9864 0.2898; 0.2484 0.4968 0.2868; 0.7445 0.0004 0.2867; 0.8084 0.2897 0.2291; 0.3036 0.2028 0.2287", "Y": "0.9533 0.6155 0.7343; 0.4857 0.1165 0.6636", "Zr": "0.5196 0.8492 0.7265; 0.0029 0.8951 0.6623; 0.9737 0.3849 0.6562; 0.5571 0.8758 0.5786; 0.5568 0.3793 0.5763; 0.9901 0.3821 0.4956; 0.9867 0.8834 0.4952; 0.5562 0.3729 0.4138; 0.5547 0.8806 0.4124; 0.9804 0.8864 0.3303; 0.9828 0.4095 0.3273; 0.4918 0.3431 0.2591", "Hf": "0.4739 0.5804 0.6619; 0.0528 0.1101 0.5796; 0.0565 0.6175 0.5759; 0.4856 0.1093 0.4968; 0.4899 0.6110 0.4937; 0.0574 0.1166 0.4139; 0.0547 0.6126 0.4121; 0.4809 0.6059 0.3311; 0.4827 0.0880 0.3282; 0.9923 0.1496 0.2619"}}, "notes_on_the_results": {"doubts": ["With the dopants in the second layer, the O vacancy has ended at or partly at the top face, so the values there include its own segregation.", "With the dopants in the middle, the bonds of a face's layer change by 0.35 Å, though the film passes our mark, so the values that count from it include that rearrangement."]}, "run_times": ["a crystal's r²SCAN+rVV10 relaxation in VASP, with steps from PET-MAD, 2 runs (12 to 24 atoms): 473 to 538 s each on 16 vCPUs (AMD EPYC).", "a search of the faces with the learned potential PET-MAD, 6 runs (72 atoms): 213 to 472 s each on 16 vCPUs (AMD EPYC, Intel Xeon).", "a film's r²SCAN+rVV10 relaxation in VASP, with steps from PET-MAD, 17 runs (71 to 72 atoms): 690 to 2,451 s each on 16 vCPUs (AMD EPYC, Intel Xeon).", "relaxations with the learned potential PET-MAD, 4 runs (72 atoms): 51 to 101 s each on 8 vCPUs (AMD EPYC, Intel Xeon).", "a search of the dopants' sites with the learned potential PET-MAD, 12 runs (71 atoms): 210 to 533 s each on 32 vCPUs (AMD EPYC, Intel Xeon).", "a search of the dopants' sites with the learned potential PET-MAD, 3 runs (71 atoms): 76 to 94 s each on 8 vCPUs (Intel Xeon).", "a film's single points in VASP, in r²SCAN+rVV10, r²SCAN, PBEsol and the LDA, with Bader's charges by critic2, 4 runs (71 to 72 atoms): 1,493 to 2,614 s each on 16 vCPUs (AMD EPYC).", "a film's one-shot HSE06 single point in VASP, after one in r²SCAN+rVV10, 4 runs (71 to 72 atoms): 1,032 to 1,749 s each on 32 vCPUs (AMD EPYC, Intel Xeon).", "a crystal's single points in VASP, in r²SCAN+rVV10, r²SCAN, PBEsol and the LDA, with Bader's charges by critic2 (24 atoms): 455 s on 8 vCPUs (AMD EPYC).", "a crystal's one-shot HSE06 single point in VASP, after one in r²SCAN+rVV10, 2 runs (24 to 40 atoms): 337 to 751 s each on 16 vCPUs (AMD EPYC).", "a crystal's r²SCAN+rVV10 relaxation in VASP, with steps from PET-MAD (40 atoms): 1,171 s on 32 vCPUs (AMD EPYC).", "a crystal's single points in VASP, in r²SCAN+rVV10, r²SCAN, PBEsol and the LDA, with Bader's charges by critic2 (40 atoms): 1,337 s on 32 vCPUs (AMD EPYC).", "a crystal's single points in VASP, in r²SCAN+rVV10, r²SCAN, PBEsol and the LDA, with Bader's charges by critic2 (12 atoms): 176 s on 16 vCPUs (AMD EPYC).", "a crystal's one-shot HSE06 single point in VASP, after one in r²SCAN+rVV10 (12 atoms): 135 s on 8 vCPUs (AMD EPYC)."]}